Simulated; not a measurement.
{"formula": "FeGe", "space_group": "P2_13", "property": "magnetic ground state among collinear orders", "method": {"name": "r²SCAN", "program": "dft", "known_error": "On metals of V to Ni other than oxides and halides in our tests, it told rightly whether a magnet has a net moment or is an antiferromagnet in 82 of 96, made strong magnets' net moments 14% too large on average, and gave moments to 13 of 22 that have no magnetic order."}, "notes": ["The moments are spins alone, and a site's is that within a sphere whose radius is about 0.4 of its atom's shortest bond.", "A real form can lie above another if it is made at high pressure or temperature. DFT can also misrank two forms, as r²SCAN puts rutile above anatase, and hcp Co above bcc.", "r²SCAN puts the magnetic metals Cr, Fe and Co too low in energy beside many of their compounds, so one that has been made can seem unstable, most of all where that element is among its competing phases.", "r²SCAN can give a metal moments that are too large, or that the real one lacks, and can choose the wrong order."], "caution": "Some of these results are doubtful; see the notes after them.", "structure": {"cell": {"a": 4.723}, "sites": [["Fe", "4a", 0.1146, 0.1146, 0.1146], ["Ge", "4a", 0.4074, 0.4074, 0.4074]], "relaxed_in": "r²SCAN", "starting_structure": "a measured one from the Crystallography Open Database"}, "values": {"magnetic_order": "antiferromagnetic", "kind_of_order_is_decided_in_this_method": true, "net_moment_μB_per_formula_unit": 0.0, "site_moments_μB": {"Fe": [2.26, -2.26]}, "list_of_orders": [{"order": "parallel spins", "energy_meV_per_magnetic_atom": 0}, {"order": "spins opposed in 1/3 of the Fe–Fe pairs at 2.89 Å, 2/3 at 4.32 Å and 1/3 at 4.51 Å", "energy_meV_per_magnetic_atom": 8.3}, {"order": "spins opposed in 1/3 of the Fe–Fe pairs at 2.89 Å, 1/3 at 4.32 Å and 2/3 at 4.51 Å", "energy_meV_per_magnetic_atom": 11.8}, {"order": "the ground state's order (spins opposed in 2/3 of the Fe–Fe pairs at 2.89 Å, 2/3 at 4.32 Å and 2/3 at 4.51 Å)", "energy_meV_per_magnetic_atom": 15.5}]}, "measured": ["The measured magnetic order is ferromagnetic, twisted into a long helix of about 700 Å, at 5 K, by small-angle neutron scattering, on a polycrystal (Siegfried et al., arXiv:1609.08358, 2016).", "The measured net moment is 1 μB per formula unit, on a bulk sample (quoted by Zhang et al., Scientific Reports, 2017).", "The measured ordered moment of its Fe atoms is 1 μB (quoted by Guritanu et al., arXiv:cond-mat/0702341, 2007).", "A real order can be non-collinear, or repeat over a longer distance than any of the few arrangements that are calculated.", "A measured moment includes the orbital part, which a calculation without spin–orbit coupling leaves out.", "An ordered moment that is measured by neutrons includes the orbital part, and in an antiferromagnet is lowered by zero-point fluctuations of the spins, while a calculated one is the spin within a sphere.", "Measured: saturation moment per atom 0.5 μB (cubic B20)."], "ground_state": {"method": "r²SCAN", "program": "dft", "energy_above_hull_meV_per_atom": 164}, "notes_on_the_results": {"notes": ["By their coarse meshes of k-points, the list's energies can be several meV off.", "Another structure of this formula, one from the Materials Project in space group P6/mmm, lies 105 meV per atom below the crystal.", "Spins are opposed in 2/3 of the Fe–Fe pairs at 2.90 Å. The spins form alternating (100) layers, 1.1 to 1.3 Å apart.", "This is the lowest state found from 15 collinear starts. The list's distances and energies, per Fe, are from rougher runs with fewer k-points, on the structure relaxed from parallel spins. With the two compared states relaxed and with the full k-points, this state lies 16.3 meV per Fe below parallel spins. The list leaves out further states, from +19.2 up.", "In its magnetic order, a distortion strains the crystal by up to 1.7% and shifts atoms by up to 0.09 Å, which is averaged out in the structure that is given."]}}